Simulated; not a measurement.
{"property": "capture of carriers at a defect's level", "host": "β-Si₃N₄", "formula": "Si3N4", "space_group": "P6_3/m", "defect": "P on a site of Si next to an interstitial H", "symbol": "P_Si–H_i", "level": "(+2/+1)", "method": "Every value is calculated by DFT, and not measured, in our plane-wave PAW DFT code. Each is under its method's name: the screened hybrid HSE06; DD-r²SCAN, which is r²SCAN with a share of 1/ε∞ = 0.248 of unscreened exact exchange; the middle-range hybrid HISS; or plain r²SCAN, whose gap is too narrow. The cell has 168 sites, on r²SCAN's lattice, with one mean-value k-point and smooth cutoffs centred on 480 eV (HSE06 and HISS) and 510 eV (DD-r²SCAN and r²SCAN). Each charge's start came from a search of many sites, shapes and spins in r²SCAN and HSE06, on an earlier build. HSE06 relaxed those starts. To find two states that a downhill path joins, one charge's structure is then given the other charge and relaxed. Each method relaxed both states at those spins, and followed each along the line through the minima, with closed shells kept unpolarised. Lower electronic states were searched for at both minima's structures, and not at the other points. The points take a looser SCF tolerance than the default, which moved a test's energy by under 0.2 meV. Where the carrier leaves its orbital on the defect, the difference of the two curves is extended as a straight line. Levels have Kumagai and Oba's correction (Phys. Rev. B 89, 195205), and count from that method's own band edges. The ions beyond the cell are added, as a second vibration that a point charge displaces, to the relaxation energies, Huang–Rhys factors, light, barriers and cross-sections. Cross-sections follow Alkauskas, Yan and Van de Walle (Phys. Rev. B 90, 075202), on each method's anharmonic curves. All take HSE06's electron–phonon coupling with the bands within 26 meV of the edge, uncorrected for the cell's charge, and a point charge's Sommerfeld factor at HSE06's harmonic mean mass. That analysis is by our own code. There is no spin–orbit coupling, dispersion term, vibrational entropy or narrowing of the gap by vibrations.", "lab_check": {"result": "This kind missed most of the marks that were set before it was compared with measurements. Only its levels passed. The figures are HSE06's, mostly for Si, Ge and GaN, and no gate oxide or silicon nitride was checked.", "levels": "Passed in HSE06 and DD-r²SCAN, and missed in the other two. 55 of 57 were found, and missed by 0.13 eV on average (10% of the gap), and by up to 0.67. DD-r²SCAN's missed by 0.13, HISS's by 0.18 and r²SCAN's by 0.28. Differences within a host missed by 0.14 eV, which is 90% of their mean size, though those over 0.2 eV had the right sign in 93% of pairs. The only three in oxides (Ga₂O₃ and ZnO) were all about 0.4 eV too shallow (34 to 71% of their depth). HSE06's gaps of GaN and AlN are 8% too narrow, and the other hybrids' 5 to 16% too wide. Oxides' gaps may be further off.", "relaxation_energies": "Missed. 20 were too large by 0.17 eV on average (53% of the measured mean), as an offset and not a factor, and the other hybrids' were larger still. In GaN about 0.07 eV of that comes from how the measured ones are defined. Changes within a host were good to 28%, and those over 0.1 eV had the right sign in 96% of pairs. Ten phonon energies were 37% too low, largely as they leave out the ions beyond the cell.", "light": "Missed. All 16 energies were too low, by 0.45 eV on average (17%; DD-r²SCAN's missed by 12% and HISS's by 11%) and by up to 1.3 in ZnO, though changes over 0.2 eV within a host all had the right sign. Ten widths in GaN were within 11% on average, but their order was unreliable.", "cross_sections": "Missed badly. 30 of 44 got a value. The 16 that release under three times their relaxation energy were off by a median factor of 10, and by up to 10⁵. The other 14 were off by a median factor of about 6,000, and by up to 10¹⁰ or more, nearly all too low, as were all 7 at attractive centres.", "barriers": "Missed. The cross-sections' own had a value for only 11, which missed by 0.02 eV on average, or as much as their size. Of the 16 classical barriers on the curves, 8 were under 0.1 eV, and the rest were 0.12 to 2.3 eV. So a high barrier or a small cross-section here doesn't show that the real capture is slow."}, "known_error": "A random sample, of 69 levels of 25 defects, was repeated in HSE06 in a cell about twice as large, at one k-point. In gaps over 2 eV the levels moved by 0.3% of the gap on average, the relaxation energies by 1.5% of their mean and the barriers by 5% of theirs. In narrower gaps those were 1.3%, 7% and 27%, the last mostly in a few cases. Cross-sections typically moved under twofold, but at worst by over 10⁵ (in Ge). By the later, fuller set of those repeats, about one in nine distances between the minima, and one in seven Huang–Rhys factors, moved by 10% or more. Searching 26 crossings in all coordinates changed their barriers by about 20% of their mean, and lowered 5 by over 0.1 eV. In a small cell, VASP's HSE06 repeated 172 sums of the two relaxation energies to 0.3% of their mean in the wider gaps, and to 0.5% in the narrower. In one more it ended in another electronic state, and was 55% higher. A barrier that rests on an extended curve is rough. Searching 61 defects again, with three times the random moves, found a lower state at 7 of their 183 stable charges (4%).", "definitions": "Q is the mass-weighted distance along the straight line from the higher charge's minimum (x = 0) to the lower's (x = 1). A charge's relaxation energy is its energy at the other's structure above its own minimum. Its phonon energy is from the cell's curvature along Q about that minimum, and its Huang–Rhys factor counts the phonons in its relaxation. A barrier on the curves is the least classical energy at which the two states meet, with the carrier at its band's edge. Tunnelling or a crossing off the line can make a real activation energy far lower, and a repulsive centre's field adds to it. Marcus's is (released − λ)²/4λ, for the mean relaxation energy λ, where the two are within twofold. A capture is inverted if it releases more than the final charge's relaxation energy. Light's energies are vertical ones, between the level and that band's edge. They're given where they lie in the gap and both charges keep the carrier on the defect, and don't show that it glows. A width is at half height, for a Gaussian. It takes one vibration along the line for all those in the cell, and so is narrower than they would give wherever soft and stiff ones both take part. A cross-section is for direct capture by many phonons alone, into one final structure, and is the coefficient over √(3kT/m), with the density-of-states mass. It leaves out capture through excited or hydrogen-like states, other vibrations, Auger capture and light, so a real one can be far larger. The carrier is taken to be in its band, though many oxides trap holes by themselves. A host's atom between the sites, with an empty site beside it, has sometimes just swung aside by about 1 Å, with its bonds whole. A small v is a vacancy.", "notes_with_values_in_HSE06_unless_they_name_another_method": ["Some of these results are doubtful; see the notes after them."], "band_gap_eV": {"HSE06": 5.77, "DD-r²SCAN": 6.95, "HISS": 6.62, "r²SCAN": 4.99}, "level_above_valence_band_eV": {"HSE06": 4.16, "DD-r²SCAN": 4.72, "HISS": 4.81, "r²SCAN": 3.45}, "distance_between_the_minima_u½Å": {"HSE06": 2.16, "DD-r²SCAN": 2.16, "HISS": 2.15, "r²SCAN": 2.14}, "longest_move_of_an_atom_Å": {"HSE06": 0.23, "DD-r²SCAN": 0.24, "HISS": 0.24, "r²SCAN": 0.23}, "part_of_each_relaxation_energy_from_ions_beyond_the_cell_eV": 0.21, "states": [{"charge": 2, "net_spin_μB": 0, "structure_in_HSE06": "One H lies between the sites, with 1 N at 1.05 Å. One P lies on a 4-fold site of Si, with 4 N at 1.64 to 1.68 Å. Those two atoms are 2.47 Å apart.", "relaxation_energy_eV": {"HSE06": 1.92, "DD-r²SCAN": 2.05, "HISS": 2.09, "r²SCAN": 1.87}, "phonon_energy_meV": {"HSE06": 57, "DD-r²SCAN": 60, "HISS": 60, "r²SCAN": 57}, "Huang_Rhys_factor": {"HSE06": 31.0, "DD-r²SCAN": 32.0, "HISS": 33.0, "r²SCAN": 30.0}}, {"charge": 1, "net_spin_μB": 1, "structure_in_HSE06": "One H lies between the sites, with 1 N at 1.06 Å. One P lies on a 4-fold site of Si, with 4 N at 1.72 to 1.80 Å. Those two atoms are 2.49 Å apart.", "relaxation_is_a_rough_one_from_an_extended_curve_in": "HSE06 and r²SCAN", "relaxation_energy_eV": {"HSE06": 1.07, "DD-r²SCAN": 1.16, "HISS": 1.12, "r²SCAN": 1.07}, "phonon_energy_meV": {"HSE06": 50, "DD-r²SCAN": 54, "HISS": 55, "r²SCAN": 50}, "Huang_Rhys_factor": {"HSE06": 19.0, "DD-r²SCAN": 19.0, "HISS": 18.0, "r²SCAN": 19.0}}], "electron_capture": {"reaction": "P_Si–H_i(+2) + e⁻ → P_Si–H_i(+1)", "centre": "attractive", "energy_released_eV": {"HSE06": 1.61, "DD-r²SCAN": 2.23, "HISS": 1.81, "r²SCAN": 1.54}, "barrier_rests_on_an_extended_curve_in": "HSE06, DD-r²SCAN, HISS and r²SCAN", "barrier_on_the_curves_eV": {"DD-r²SCAN": "0.3 to 0.8, by where the extension begins", "HISS": "0.1 to 0.4, by where the extension begins", "r²SCAN": 0.08}, "Marcus's_barrier_eV": {"HSE06": 0.0, "DD-r²SCAN": 0.06, "HISS": 0.01, "r²SCAN": 0.0}, "emitted_light_eV": {"DD-r²SCAN": 1.07, "HISS": 0.69}, "its_width_at_0_K_eV": {"DD-r²SCAN": 0.45, "HISS": 0.44}, "absorbed_light_that_frees_the_carrier_eV": {"HSE06": 3.52, "DD-r²SCAN": 4.28, "HISS": 3.9, "r²SCAN": 3.41}, "doubts_on_the_cross_section": "A value over 6.0e-14 cm² passes what s-wave scattering allows at 300 K, so it only shows that the capture is very fast.", "direct_multiphonon_cross_section_at_300_K_cm²": {"HSE06": 9.3e-13, "r²SCAN": 1.4e-12}, "in_HSE06": {"coupling_eV_per_u½Å": 0.16, "coupling_taken_at": "P_Si–H_i(+1)", "Sommerfeld_factor_at_300_K": 29.0, "coefficient_at_300_K_cm³_per_s": 1.3e-05, "cross_section_cm²": {"150 K": 1.6e-12, "450 K": 7.7e-13}, "its_activation_energy_near_300_K_eV": -0.02}}, "hole_capture": {"reaction": "P_Si–H_i(+1) + h⁺ → P_Si–H_i(+2)", "centre": "repulsive", "energy_released_eV": {"HSE06": 4.16, "DD-r²SCAN": 4.72, "HISS": 4.81, "r²SCAN": 3.45}, "Marcus's_barrier_eV": {"HSE06": 1.19, "DD-r²SCAN": 1.52, "HISS": 1.6, "r²SCAN": 0.67}, "emitted_light_eV": {"HSE06": 2.24, "DD-r²SCAN": 2.67, "HISS": 2.72, "r²SCAN": 1.58}, "its_width_at_0_K_eV": {"HSE06": 0.82, "DD-r²SCAN": 0.85, "HISS": 0.86, "r²SCAN": 0.81}, "absorbed_light_that_frees_the_carrier_eV": {"DD-r²SCAN": 5.88, "HISS": 5.93}, "direct_multiphonon_cross_section_at_300_K_cm²": {"HSE06": "under 1e-24", "DD-r²SCAN": "under 1e-24", "HISS": "under 1e-24", "r²SCAN": 6.3e-23}, "in_HSE06": {"coupling_eV_per_u½Å": 0.031, "coupling_taken_at": "P_Si–H_i(+1)", "Sommerfeld_factor_at_300_K": 0.00019}}, "agreement_between_methods": {"the_level_lies": {"in the gap's upper half": "HSE06, DD-r²SCAN, HISS and r²SCAN"}, "the_lower_barrier_on_the_curves_is": {"the electron's": "HSE06 and r²SCAN"}, "the_electron's_capture_is": {"inverted": "HSE06, DD-r²SCAN, HISS and r²SCAN"}, "the_hole's_capture_is": {"inverted": "HSE06, DD-r²SCAN, HISS and r²SCAN"}, "range_of_λ_among_the_hybrids_as_percent_of_its_mean": 7}, "atoms_in_HSE06": {"orbital_that_takes_the_carrier": "By Löwdin's projections at x = 0.5 and one k-point, which can make like atoms differ, it has 38% on P1 (mostly p), 12% on N4 (mostly s), 11% on N2 (mostly p), 10% on Si1 (mostly p) and 7% on Si4 (mostly p), and 4% on the half of the atoms that is furthest from the defect.", "bonds_and_near_distances_that_change_most_Å_from_+2_to_+1": ["N4–P1 1.663 → 1.805", "N2–P1 1.642 → 1.737", "N2–Si4 1.795 → 1.700", "Si1–N4 1.772 → 1.679", "N3–P1 1.649 → 1.722", "N4–Si5 1.806 → 1.740"], "columns": "atom | place at x = 0, in Å from the defect's middle | move to x = 1, in Å | moments at x = 0 and 1, in μB | Bader charges likewise", "nearest_atoms": ["H1 | 0.10 0.88 -0.86 | -0.02 -0.07 -0.02 | 0.00 0.00 | 0.45 0.45", "P1 | -0.10 -0.88 0.86 | -0.16 -0.04 0.02 | 0.00 0.38 | 3.58 2.77", "N1 | 0.10 0.87 -1.92 | 0.00 -0.01 -0.03 | 0.00 0.00 | -2.12 -2.12", "N2 | -0.89 -1.33 2.23 | 0.04 -0.06 0.21 | 0.00 0.14 | -2.30 -2.27", "N3 | 1.42 -1.53 0.85 | -0.07 0.00 0.01 | 0.00 0.01 | -2.31 -2.29", "N4 | -0.88 -1.34 -0.53 | 0.02 -0.07 -0.22 | 0.00 0.16 | -2.30 -2.23", "N5 | 0.09 0.79 0.81 | -0.03 0.00 0.00 | 0.00 0.03 | -2.27 -2.26", "Si1 | -0.10 -0.93 -2.06 | 0.01 -0.02 -0.10 | 0.00 0.05 | 3.18 3.17", "Si2 | 1.78 1.60 -2.07 | -0.01 -0.01 0.01 | 0.00 0.00 | 3.18 3.18", "Si3 | -1.38 1.96 -2.07 | 0.01 -0.01 0.00 | 0.00 0.00 | 3.18 3.18", "Si4 | -0.10 -0.83 3.77 | 0.02 -0.01 0.09 | 0.00 0.04 | 3.19 3.19", "Si5 | -2.35 -2.39 -0.58 | 0.04 0.02 -0.04 | 0.00 0.03 | 3.19 3.19"]}, "curves_in_HSE06": {"columns": "x | Q in u½Å | the cell's energy in eV above its own minimum, of P_Si–H_i(+2) | of P_Si–H_i(+1). Brackets mark a point that the curve leaves out, as one charge's electrons are changing their state there or before it, and a dash one that wasn't obtained.", "points": ["-1.17 | -2.53 | 2.602 | –", "-0.86 | -1.86 | 1.402 | –", "-0.57 | -1.23 | 0.603 | –", "-0.28 | -0.60 | 0.144 | (0.986)", "0.00 | 0.00 | 0.000 | (0.749)", "0.25 | 0.54 | 0.113 | 0.525", "0.50 | 1.08 | 0.446 | 0.286", "0.75 | 1.62 | 0.984 | 0.082", "1.00 | 2.16 | 1.712 | 0.000", "1.34 | 2.88 | 2.952 | 0.172", "1.62 | 3.50 | 4.204 | 0.606", "1.94 | 4.19 | 5.745 | 1.393", "2.29 | 4.94 | (7.481) | 2.583"]}, "host_crystal": {"primitive_cell_Å": ["0.0000 0.0000 -2.9061", "3.8027 -6.5865 0.0000", "-7.6055 0.0000 0.0000"], "supercell_matrix": [[0, 2, 1], [0, 1, -1], [-4, -1, 0]], "nearest_image_Å": 13.2, "means_over_directions_in_r²SCAN": {"optical_permittivity": 4.02, "static_permittivity": 7.75, "mean_longitudinal_optical_phonon_meV": 130}, "masses_of_one_band_and_valley_in_HSE06": {"electron": {"density_of_states": 0.71, "harmonic_mean": 0.47}, "hole": {"density_of_states": 1.0, "harmonic_mean": 0.96}}}, "notes_on_the_results": {"notes_with_values_in_HSE06_unless_they_name_another_method": ["This P_Si–H_i(+1) lies 0.83 eV above the lowest that was found at that charge, and so is metastable. The level between the two charges' lowest states is at 3.33 eV from the valence band's edge.", "P_Si–H_i(+1) is never the lowest charge (a negative U), by at least 1.04 eV: +2 and 0 are equal at 2.30 eV from the valence band's edge.", "In the search for starts this pair at +2 lay above its separated parts at every Fermi level, so there it isn't bound, and would last only while they can't move."]}, "run_times": ["HSE06 relaxation and search for lower electronic states in our DFT code, 4 runs (169 atoms): 15 to 24 s each on one H200.", "HSE06 in our DFT code: both charges' relaxations, the points of both curves, and the searches for lower electronic states (169 atoms): 109 s on one H200.", "HSE06 relaxation of the perfect supercell, and band edges in the primitive cell, in our DFT code (168 atoms): 27 s on one H200.", "HSE06 electron–phonon couplings with the band edges in our DFT code (169 atoms): 83 s on one H200.", "DD-r²SCAN in our DFT code: both charges' relaxations, the points of both curves, and the searches for lower electronic states (169 atoms): 132 s on one H200.", "DD-r²SCAN relaxation of the perfect supercell, and band edges in the primitive cell, in our DFT code (168 atoms): 17 s on one H200.", "HISS in our DFT code: both charges' relaxations, the points of both curves, and the searches for lower electronic states (169 atoms): 152 s on one H200.", "HISS relaxation of the perfect supercell, and band edges in the primitive cell, in our DFT code (168 atoms): 37 s on one H200.", "r²SCAN in our DFT code: both charges' relaxations, the points of both curves, and the searches for lower electronic states (169 atoms): 465 s on 32 vCPUs (Intel Xeon).", "r²SCAN relaxation of the perfect supercell, and band edges in the primitive cell, in our DFT code (168 atoms): 12 s on 32 vCPUs (AMD EPYC)."]}